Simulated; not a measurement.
{"formula": "Ag5SiTe6", "space_group": "C2/m", "property": "electric field gradients and quadrupole couplings", "method": {"name": "r²SCAN+rVV10", "program": "dft", "known_error": "In our tests on 74 crystals, 83 quadrupole couplings of various elements lay typically 10% from the measured ones, and within 25% four times in five, though small ones can be far off."}, "notes": ["The gradients are for atoms at rest. Vzz is the tensor's principal value of largest size. A site's number counts its element's sites in the structure's order.", "Spin–orbit coupling is left out, which can move the gradients at and beside Te. In our tests it moved some heavy elements' by next to nothing, and Bi's in Bi₂Se₃ by over half."], "caution": "Some of these results are doubtful; see the notes after them.", "values": {"sites": {"Ag1": {"Vzz_1e21_V_per_m2": 3.72, "asymmetry": 0.1, "Vzz_axis": "towards a neighbouring Te"}, "Ag2": {"Vzz_1e21_V_per_m2": -6.27, "asymmetry": 0.12, "Vzz_axis": "towards a neighbouring Te"}, "Ag3": {"Vzz_1e21_V_per_m2": 3.44, "asymmetry": 0.38, "Vzz_axis": "towards a neighbouring Te"}, "Si": {"Vzz_1e21_V_per_m2": 0.42, "asymmetry": 0.01}, "Te1": {"Vzz_1e21_V_per_m2": -6.65, "asymmetry": 0.78}, "Te2": {"Vzz_1e21_V_per_m2": 9.97, "asymmetry": 0.71}}}, "structure": {"cell": {"a": 7.133, "b": 12.267, "c": 7.133, "beta": 110.57}, "sites": [["Ag", "2a", 0, 0, 0], ["Ag", "4g", 0, 0.3431, 0], ["Ag", "4h", 0, 0.1729, 0.5], ["Si", "2d", 0, 0.5, 0.5], ["Te", "4i", 0.2432, 0, 0.7144], ["Te", "8j", 0.2248, 0.3418, 0.7532]], "relaxed_in": "r²SCAN+rVV10", "starting_structure": "a calculated one from the Alexandria database"}, "ground_state": {"method": "r²SCAN+rVV10", "program": "dft", "energy_above_hull_meV_per_atom": 52, "magnetic_order": "none"}, "notes_on_the_results": {"notes": ["By Löwdin's projections, Ag1's d orbitals hold 9.84 electrons, and dxy + dx²−y² − (dxz + dyz)/2 − dz² is −0.05, with z along the axis of Vzz; Ag2's d orbitals hold 9.81 electrons, and dxy + dx²−y² − (dxz + dyz)/2 − dz² is +0.06, with z along the axis of Vzz; Ag3's d orbitals hold 9.81 electrons, and dxy + dx²−y² − (dxz + dyz)/2 − dz² is −0.07, with z along the axis of Vzz. These counts move charge from anions to cations, so they compare only between sites with like neighbours, and to about 0.03 electron. A positive imbalance makes Vzz more positive, but uneven p orbitals, which aren't counted, often outweigh it.", "At Si, Te1 and Te2, a coarser mesh of k-points may change the gradient by up to a quarter, or by 0.04 × 10²¹ V/m² where it is small."]}, "run_times": {"this_property": ["r²SCAN+rVV10 single point with electric field gradients, 2 runs (12 atoms): 14 s (288 k-points) and 22 s (9×9×9 k-mesh) on 16 vCPUs (AMD EPYC).", "r²SCAN+rVV10 single point (12 atoms, 288 k-points): 14 s on 16 vCPUs (AMD EPYC).", "Together these used 13 vCPU-minutes."]}}